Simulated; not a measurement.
{"formula": "Y6CoS5", "space_group": "C2/m", "property": "magnetic moments under pressure", "method": {"name": "r²SCAN, from cells of slightly less and more volume with the shape and atoms relaxed, at 0 K", "program": "dft", "known_error": "In our tests of r²SCAN on three strongly magnetic metals, the net moment's fall with pressure was within 12% of the measured one in two of them, but three times too small in YFe₂, and in 29 crystals whose d ln m/d ln V was 1 or more, another meta-GGA found no magnetic order in half, and typically differed by a factor of two in the rest."}, "notes": ["The remaining notes are on the crystal's structure and ground state.", "r²SCAN can give a metal moments that are too large, or that the real one lacks, and can choose the wrong order."], "structure": {"cell": {"a": 6.845, "b": 11.832, "c": 6.819, "beta": 109.34}, "sites": [["Y", "4i", 0.2357, 0, 0.7613], ["Y", "8j", 0.2371, 0.1578, 0.2378], ["Co", "2a", 0, 0, 0], ["S", "2d", 0, 0.5, 0.5], ["S", "4g", 0, 0.3341, 0], ["S", "4h", 0, 0.1738, 0.5]], "relaxed_in": "r²SCAN", "starting_structure": "a calculated one from the Alexandria database"}, "values": {"log_moment_slope_with_log_volume": 0.57, "hydrostatic_bulk_modulus_GPa": 81.4}, "ground_state": {"method": "r²SCAN", "program": "dft", "energy_above_hull_meV_per_atom": 0, "magnetic_order": "ferrimagnetic"}, "notes_on_the_results": {"notes": ["With 2% less and more volume (steps of 0.02 in ln V), and the shape and atoms relaxed, in the same magnetic order, the pressure changes by +1.70 and −1.55 GPa, which is a bulk modulus of 81.4 GPa. Each 1% of volume changes a by 0.32%, b by 0.35% and c by 0.33%, and the angles too.", "The integral of the spin density's size, which is 0.26 μB per atom, changes by −1.42% when squeezed and by +0.88% when stretched, so d ln m/d ln V is 0.57. The net moment doesn't change."]}, "run_times": {"this_property": ["r²SCAN relaxation in a fixed cell, 7 runs (12 atoms, 360 k-points, spin-polarised): from 54 s (2 steps) to 71 s (4 steps) on 16 vCPUs (AMD EPYC), summing to 7.2 min."]}}